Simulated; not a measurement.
{"formula": "La2MgZn", "space_group": "P4/mmm", "property": "Bader charges", "method": {"name": "r²SCAN, with Bader's analysis of the density", "program": "our DFT code", "known_error": "In our tests on over 100 crystals, our DFT code's and VASP's mean charges of an element differed by 0.01 e in the median, and by about 0.3 e at most, in perchlorates, where our DFT code's match a calculation with all the electrons."}, "notes": ["A Bader charge is not an oxidation state: in a salt it's usually smaller, and in an alloy it also counts how the atoms share the space.", "Our own script averages the atoms' charges, and gives any maximum of the density on a bond between two like atoms of a non-metal or metalloid to those atoms.", "Electrons between the atoms, as in an electride, count as an atom's unless the density has a maximum there."], "structure": {"cell": {"a": 3.834, "c": 7.85}, "sites": [["La", "2g", 0, 0, 0.2774], ["Mg", "1c", 0.5, 0.5, 0], ["Zn", "1d", 0.5, 0.5, 0.5]], "relaxed_in": "r²SCAN", "starting_structure": "a calculated one from the Alexandria database"}, "values": {"mean_charges_e": {"La": 0.89, "Mg": -0.48, "Zn": -1.29}, "mean_basin_volumes_Å3": {"La": 28.9, "Mg": 29.2, "Zn": 28.3}}, "ground_state": {"method": "r²SCAN", "program": "our DFT code", "energy_above_hull_meV_per_atom": 0, "magnetic_order": "none"}, "run_times": {"this_property": ["Our DFT code, r²SCAN single point with Bader charges (4 atoms, 1,728 k-points): 18 s on 4 vCPUs (AMD EPYC)."]}}